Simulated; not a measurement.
{"formula": "Gd3TaO7", "space_group": "P-1", "property": "magnetic ground state among collinear orders", "method": {"name": "r²SCAN", "program": "dft", "known_error": "On compounds whose moments are Gd's in our tests, it told rightly whether a magnet has a net moment or is an antiferromagnet in 74 of 88, and gave a net moment to 14 of the 68 antiferromagnets."}, "notes": ["The moments are spins alone, and a site's is that within a sphere whose radius is about 0.4 of its atom's shortest bond.", "A label such as Gd1 counts that element's sites, in the structure's order.", "The values with spin–orbit coupling rest on a further run, with no atom moved and the spins started along c. All the others leave it out.", "In a wide-gap oxide of Ti, V, Nb, Ta, Mo or W, the gap in r²SCAN is typically 0 to 15% below the measured edge of absorption, by our tests."], "caution": "Some of these results are doubtful; see the notes after them.", "values": {"magnetic_order": "ferrimagnetic", "kind_of_order_is_decided_in_this_method": false, "net_moment_μB_per_formula_unit": 0.0, "site_moments_μB": {"Gd1": [6.87, -6.87], "Gd2": 6.84, "Gd3": -6.82}, "with_spin_orbit": {"sizes_of_spin_moments_μB": {"Gd": 6.81}}, "without_it_on_the_same_k_points": {"sizes_of_spin_moments_μB": {"Gd": 6.84}}, "list_of_orders": [{"order": "spins opposed in all of the Gd2–Gd3 pairs at 3.58 Å, all of the Gd1–Gd3 pairs at 3.59 Å and all of the Gd2–Gd2 pairs at 3.67 Å", "energy_meV_per_magnetic_atom": -3.7}, {"order": "spins opposed in all of the Gd2–Gd3 pairs at 3.58 Å, all of the Gd1–Gd3 pairs at 3.59 Å and none of the Gd2–Gd2 pairs at 3.67 Å", "energy_meV_per_magnetic_atom": -3.6}, {"order": "spins opposed in none of the Gd2–Gd3 pairs at 3.58 Å and all of the Gd1–Gd3 pairs at 3.59 Å", "energy_meV_per_magnetic_atom": -3.2}, {"order": "the ground state's order (spins opposed in all of the Gd2–Gd3 pairs at 3.58 Å and half of the Gd1–Gd3 pairs at 3.59 Å)", "energy_meV_per_magnetic_atom": -3.1}, {"order": "parallel spins", "energy_meV_per_magnetic_atom": 0}]}, "structure": {"cell": {"a": 6.418, "b": 6.523, "c": 7.62, "alpha": 73.16, "beta": 89.85, "gamma": 82.59}, "sites": [["Gd", "2i", 0.2613, 0.465, 0.383], ["Gd", "2i", 0.2613, 0.4596, 0.8894], ["Gd", "2i", 0.4546, 0.9929, 0.7503], ["Ta", "1a", 0, 0, 0], ["Ta", "1b", 0, 0, 0.5], ["O", "2i", 0.0771, 0.6741, 0.1007], ["O", "2i", 0.0791, 0.6794, 0.5578], ["O", "2i", 0.0796, 0.9667, 0.759], ["O", "2i", 0.2879, 0.0685, 0.0159], ["O", "2i", 0.2886, 0.0693, 0.4504], ["O", "2i", 0.4424, 0.3494, 0.6643], ["O", "2i", 0.4575, 0.3625, 0.1588]], "relaxed_in": "r²SCAN", "starting_structure": "a calculated one from the Alexandria database"}, "ground_state": {"method": "r²SCAN", "program": "dft", "energy_above_hull_meV_per_atom": 0}, "notes_on_the_results": {"notes": ["By their coarse meshes of k-points, the list's energies can be several meV off.", "The magnetic order is undecided, since the lowest states are too close to rank with confidence. One of them has a net moment of 7.0 μB per formula unit, and the values are for another. Its opposed Gd moments are equal, as in an antiferromagnet, and it counts as ferrimagnetic only because no symmetry relates their sites. Spins are opposed in all of the Gd2–Gd3 pairs at 3.58 Å and in half of the Gd1–Gd3 pairs at 3.59 Å.", "No state is clearly lower than this one, of those found from 42 collinear starts. The list's distances and energies, per Gd, are from rougher runs with fewer k-points, on the structure relaxed from parallel spins. With the full k-points, and relaxed only where that promised a gain, this state lies 3.0 meV per Gd below parallel spins. The gap depends on the order: in r²SCAN and on the same k-points, another state, with a net moment of 7.0 μB per formula unit, has a gap that is 0.06 eV narrower. The list leaves out further states, from −3.1 up."]}}